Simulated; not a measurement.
{"formula": "La2Hf2O7", "space_group": "Fd-3m", "property": "relaxed structure and ground state", "method": {"name": "r²SCAN0", "program": "dft", "in_general": "The crystal is relaxed with density functional theory in a plane-wave PAW code, using r²SCAN0, a hybrid of r²SCAN with a quarter of exact exchange, with spin. DFT starts from a learned potential's guess (PET-MAD or PET-OMat) where that lies near the starting structure, and from the starting structure too where the guess goes far. A few collinear magnetic orders are tried wherever a moment survives, and the relaxation keeps the starting symmetry unless such an order lowers it. All this is at 0 K, for perfectly ordered crystals, without zero-point energy, spin–orbit coupling, a Hubbard U or long-range dispersion forces. Here r²SCAN relaxes each crystal first and searches its magnetic orders. r²SCAN0 then relaxes it again on a coarser k-mesh, and its energy is corrected to the usual mesh by the change that r²SCAN shows between the two. In HSE06, where we tested it, that leaves an error of about 2 meV per atom in an insulator, and up to 20 in a metal. Where both functionals give a crystal no moments and a gap of over 0.15 eV, and r²SCAN shows that the coarser mesh displaces its structure, that is corrected in the same way."}, "structure": {"origin_choice": 2, "cell": {"a": 10.739}, "sites": [["La", "16c", 0, 0, 0], ["Hf", "16d", 0.5, 0.5, 0.5], ["O", "8a", 0.125, 0.125, 0.125], ["O", "48f", 0.42, 0.125, 0.125]], "relaxed_in": "r²SCAN0", "starting_structure": "a calculated one from the Materials Project", "before_relaxation": {"space_group": "Fd-3m", "origin_choice": 2, "cell": {"a": 10.739}, "sites": [["La", "16c", 0, 0, 0], ["Hf", "16d", 0.5, 0.5, 0.5], ["O", "8a", 0.125, 0.125, 0.125], ["O", "48f", 0.4205, 0.125, 0.125]]}}, "values": {"volume_Å3_per_atom": 14.07, "density_g_per_cm3": 8.01, "formation_energy_eV_per_atom": -3.927, "band_gap_eV": 7.13, "least_direct_gap_eV": 7.13, "magnetic_order": "none"}, "notes_on_the_results": {"notes": ["Relaxed La₂Hf₂O₇: space group Fd-3m, 22 atoms in the primitive cell, 14.07 Å³ per atom, 8.01 g/cm³", "Neighbours: La has 8 O (2 at 2.33 and 6 at 2.63 Å, the nearest two 180° apart). Hf has 6 O at 2.08 Å [HfO₆ octahedron, angles 83 to 97°]. O1 has 4 La at 2.33 Å. O2 has 2 Hf at 2.08 Å (131° apart) and 2 La at 2.63 Å. The shortest La–La distance is 3.80 Å, La–Hf 3.80 Å and Hf–Hf 3.80 Å.", "Formation energy: −3.927 eV per atom, from double hcp La (space group P6_3/mmc), hcp Hf (space group P6_3/mmc) and O₂ molecules.", "Magnetism: no moments.", "r²SCAN had relaxed the crystal to 14.21 Å³ per atom.", "Band gap (r²SCAN0): 7.13 eV, direct, at Γ. On this structure r²SCAN's gap is 4.77 eV, from Γ to a point near k = (0.89, 0, 0), and its least direct gap is 4.86 eV. Here k is in the reciprocal axes of the conventional cell."]}, "run_times": {"this_calculation": ["The learned potential PET-MAD, first guess at the structure, which DFT may not use (22 atoms): 8 s on 4 vCPUs (AMD EPYC).", "r²SCAN single point, 4 runs (22 atoms): from 8 s (2×2×2 k-mesh) to 32 s (5×5×5 k-mesh) on 4 vCPUs, summing to 68 s.", "r²SCAN relaxation (22 atoms, 3×3×3 k-mesh, 5 steps): 10 s on 4 vCPUs (Intel Xeon Platinum 8488C).", "r²SCAN0 relaxation (22 atoms, 2×2×2 k-mesh, 5 steps): 26 s on 16 vCPUs (AMD EPYC).", "r²SCAN single point with band energies, 3 runs (22 atoms, 3×3×3 k-mesh): from 11 s (bands at 6 k-points) to 20 s (bands at 21 k-points) on 4 vCPUs (Intel Xeon), summing to 43 s.", "r²SCAN0 single point with band energies (22 atoms, 16 k-points, bands at 1 k-point): 23 s on 16 vCPUs (AMD EPYC).", "Together these used 22 vCPU-minutes."]}}